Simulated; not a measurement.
{"formula": "Sc2PdZn5", "space_group": "Cmcm", "property": "relaxed structure and formation energy", "method": {"name": "r²SCAN", "program": "dft", "known_error": "On alloys and other crystals with few anions or none in our tests, it missed measured formation enthalpies by 0.05 eV per atom and volumes by 1.5% on average. Its competing phases and elements may have used any of our builds. Put on one zero, their energies agreed within 0.13 meV per atom in nine of ten, but about one magnetic run in fifty ended in another state."}, "notes": ["A learned potential took the relaxation's first steps, and DFT finished it. No distortion of lower symmetry was looked for, except any that an order of spins or orbitals brings, so the crystal may be unstable against one.", "The hull is built from a list of measured and predicted phases of these elements, in the same method. Most of those were relaxed by a learned potential and then loosely by DFT, which in a few left the potential's cell as it was.", "In our tests the cohesive energies of 22 transition metals missed by 0.4 eV per atom on average, and a compound carries its elements' errors in proportion.", "The states at the Fermi level are averaged over about 0.1 eV.", "A label such as Sc1 counts that element's sites, in the structure's order.", "The formation energy is relative to hcp Sc (ferromagnetic in r²SCAN, unlike the real metal; the moments lower that metal by about 40 meV per Sc atom), fcc Pd (ferromagnetic in r²SCAN, unlike the real metal; the moments lower that metal by about 10 meV per Pd atom) and hcp Zn.", "Our list of phases has no other structure of this formula, so none was compared."], "values": {"formation_energy_eV_per_atom": -0.397, "energy_above_hull_meV_per_atom": 78, "cohesive_energy_eV_per_atom": 2.84, "band_gap_eV": 0.0, "states_at_fermi_level_per_eV_per_atom": 0.42, "unenhanced_sommerfeld_coefficient_mJ_per_K2_per_mol_of_atoms": 0.99, "density_g_per_cm3": 6.51, "volume_Å3_per_atom": 16.69, "magnetic_order": "none", "dimensions_of_bonding": 3, "is_polar": false, "nearest_neighbours_Å": {"Zn–Zn": 2.47, "Pd–Zn": 2.55, "Sc–Pd": 2.79, "Sc–Zn": 2.79}, "neighbours": {"Sc1": "8 Zn (4 at 2.84 and 4 at 3.41 Å), 4 Pd at 2.94 Å and 4 Sc (2 at 3.49 and 2 at 3.65 Å)", "Sc2": "2 Pd at 2.79 Å, 8 Zn (4 at 2.79 and 4 at 2.92 Å) and 4 Sc (2 at 3.49 and 2 at 3.65 Å) [2 more Zn at 3.30 Å]", "Pd": "3 Zn (1 at 2.55 and 2 at 2.60 Å) and 6 Sc (2 at 2.79 and 4 at 2.94 Å)", "Zn1": "6 Zn (2 at 2.47 and 4 at 2.82 Å), 1 Pd at 2.55 Å and 4 Sc at 3.41 Å", "Zn2": "8 Zn at 2.50 to 2.82 Å and 2 Sc at 2.92 Å", "Zn3": "4 Zn (1 at 2.47, 2 at 2.50 and 1 at 2.68 Å), 1 Pd at 2.60 Å and 4 Sc (2 at 2.79 and 2 at 2.84 Å)"}, "shortest_distances_of_other_pairs_Å": {"Pd–Pd": 3.49}, "lowest_mixture_of_other_formulas": [{"formula": "ScZn3", "space_group": "Pnma", "share_of_atoms": 0.6, "formation_energy_eV_per_atom": -0.359, "structure_is_by_analogy": true}, {"formula": "ScPdZn", "space_group": "Cmcm", "share_of_atoms": 0.3, "formation_energy_eV_per_atom": -0.739, "structure_is_from": "the Materials Project"}, {"formula": "PdZn3", "space_group": "I4/mmm", "share_of_atoms": 0.1, "formation_energy_eV_per_atom": -0.376, "structure_is_from": "the Materials Project"}], "energy_above_that_mixture_meV_per_atom": 78}, "structure": {"cell": {"a": 3.491, "b": 16.903, "c": 9.05}, "sites": [["Sc", "4a", 0, 0, 0], ["Sc", "4c", 0, 0.1698, 0.25], ["Pd", "4c", 0, 0.5409, 0.25], ["Zn", "4c", 0, 0.39, 0.25], ["Zn", "8f", 0, 0.2154, 0.6042], ["Zn", "8f", 0, 0.3676, 0.5194]], "relaxed_in": "r²SCAN", "before_relaxation": {"source": "a calculated one from the Alexandria database", "space_group": "Cmcm", "cell": {"a": 3.42, "b": 17.523, "c": 9.175}, "sites": [["Sc", "4a", 0, 0, 0], ["Sc", "4c", 0, 0.1686, 0.25], ["Pd", "4c", 0, 0.542, 0.25], ["Zn", "4c", 0, 0.3951, 0.25], ["Zn", "8f", 0, 0.2184, 0.6059], ["Zn", "8f", 0, 0.3684, 0.5183]]}}, "notes_on_the_results": {"notes": ["No lower state came from starting with parallel or opposed spins."]}, "run_times": {"relaxation_and_ground_state": ["The learned potential PET-MAD, first guess at the structure, which DFT may not use (16 atoms): 18 s on 4 vCPUs (Intel Xeon).", "r²SCAN single point, 2 runs (16 atoms): 18 s (144 k-points, light settings) and 41 s (40 k-points, spin-polarised) on 4 vCPUs (Intel Xeon).", "r²SCAN single point, 9 runs: from 11 s (16 atoms, 144 k-points, spin-polarised, light settings) to 35 s (32 atoms, 72 k-points, spin-polarised, light settings) on 16 vCPUs (Intel Xeon), summing to 3.0 min.", "r²SCAN relaxation, 2 runs (16 atoms): 19 s (320 k-points, 6 steps) and 46 s (192 k-points, 9 steps) on 16 vCPUs (Intel Xeon).", "r²SCAN single point with band energies (16 atoms, 192 k-points, bands at 175 k-points): 23 s on 16 vCPUs (Intel Xeon).", "Together these used 77 vCPU-minutes."]}}